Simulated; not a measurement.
{"formula": "LiYCoF6", "space_group": "P4_2nm", "property": "Bader charges", "method": {"name": "r²SCAN+U (U = 2.3 eV on Co), with Bader's analysis of the density", "program": "our DFT code", "known_error": "In our tests on over 100 crystals, our DFT code's and VASP's mean charges of an element differed by 0.01 e in the median, and by about 0.3 e at most, in perchlorates, where our DFT code's match a calculation with all the electrons."}, "notes": ["A Bader charge is not an oxidation state: in a salt it's usually smaller, and in an alloy it also counts how the atoms share the space.", "Our own script averages the atoms' charges, and gives any maximum of the density on a bond between two like atoms of a non-metal or metalloid to those atoms.", "The remaining notes are on the crystal's structure and ground state.", "In our tests on five chlorides and bromides, the gap in r²SCAN with a U was up to 1.5 eV too narrow. We have tested no fluoride, whose gap may be several eV too narrow.", "r²SCAN+U can choose the wrong magnetic order, or give one to a crystal that really has none."], "caution": "The crystal's structure or ground state is in some doubt; see the notes after the results.", "values": {"mean_charges_e": {"Li": 0.93, "Y": 2.4, "Co": 1.55, "F": -0.81}, "mean_basin_volumes_Å3": {"Li": 3.1, "Y": 12.4, "Co": 9.3, "F": 14.9}}, "structure": {"cell": {"a": 4.859, "c": 9.687}, "sites": [["Li", "2a", 0, 0, 0], ["Y", "2a", 0, 0, 0.3365], ["Co", "2a", 0, 0, 0.6695], ["F", "4c", 0.1848, 0.1848, 0.8358], ["F", "4c", 0.2013, 0.2013, 0.5108], ["F", "4c", 0.2052, 0.2052, 0.165]], "relaxed_in": "r²SCAN+U (U = 2.3 eV on Co)", "starting_structure": "a calculated one from the Alexandria database"}, "ground_state": {"method": "r²SCAN+U", "program": "our DFT code", "energy_above_hull_meV_per_atom": 82, "magnetic_order": "ferromagnetic", "kind_of_order_is_decided_in_this_method": false}, "notes_on_the_results": {"notes": ["The remaining notes are on the crystal's structure and ground state.", "The magnetic order is undecided, since the lowest states are too close to rank with confidence."]}, "run_times": {"this_property": ["Our DFT code, r²SCAN+U single point with Bader charges (18 atoms, 192 k-points, spin-polarised): 37 s on 16 vCPUs (Intel Xeon)."]}}